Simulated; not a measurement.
{"material": "I4/m Ti₅Se₄(110) on P-3m1 Ti₂O(01-11)", "family": "joints between two conductors", "design": {"substrate": "Ti2O", "film": "Ti5Se4", "fit": 1}, "method": "One abrupt interface between two stoichiometric slabs in vacuum, at 0 K, with the film strained to the substrate. Indices are on the axes of each space group's standard setting. Each crystal was relaxed beforehand in r²SCAN+rVV10 in VASP. The learned potential PET-MAD ranked its faces and endings, and with D3 chose the arrangement, and but for magnetic metals and some other magnets set the film's thinning and inner displacements and each slab's far face, which DFT holds as they are. r²SCAN+rVV10 in our DFT code (PAW, 480 eV, dipole correction) relaxed up to 6 Å on each side of the interface, and the same atoms of each slab alone, for up to three pairs of endings. The values are those of the pair with the highest work of separation less the cost of its two cuts, which is the potential's less what the bare slabs gain in DFT.", "check_against_measurements": {"summary": "The works were compared with published values for 30 pairs. The 6 pairs of solid elements, whose values rest on estimated surface energies, were 0.27 J/m² off (root mean square), but the 24 of a metal on a carbide, nitride or boride, mostly measured as liquid drops and then raised by 28% (the median by which the solid metals' calculated surface energies exceed their liquids' measured surface tensions), were 1.3 J/m² too high on average, and their differences hardly beat predicting none (1.15 against 1.26 J/m²). The work functions of 41 faces, nearly all of elements, were 0.31 eV off, and 0.11 eV too low on average. Works between other compounds, and the distance, are unchecked. About a fifth of the library was added after this comparison: most of its magnets, ordered alloys and semimetals, every crystal of over 24 atoms, and those with Pr, Nd or a noble gas.", "properties": {"work of separation": {"bar": "missed, with an error in a change of 1.18 J/m², against a bar of 0.45 and 1.44 for predicting no change", "least_change_taken_as_resolved": "1.45 J/m²"}, "contact potential": {"bar": "missed, with an error in a change of 0.41 eV, against a bar of 0.30 and 0.82 for predicting no change", "least_change_taken_as_resolved": "0.45 eV"}}}, "warnings": ["Nothing tests how far the two crystals would react in time, or whether this interface could be grown. Other faces, endings or oxygen contents can give very different values."], "substrate": {"formula": "Ti2O", "space_group": "P-3m1", "lattice_lengths_A": [2.948, 2.948, 4.814], "face": "(01-11)", "cells_in_the_ending": 1, "outer_planes_before_relaxing": "Ti₂O, Ti₂O at 2.4 Å", "on_the_relaxed_bare_face": "each element's outermost atom lies at a depth of 0.0 Å for O and 0.1 Å for Ti", "bare_work_function_eV": 3.59}, "film": {"formula": "Ti5Se4", "space_group": "I4/m", "lattice_lengths_A": [9.658, 9.658, 3.485], "face": "(110)", "cells_in_the_ending": 1, "outer_planes_before_relaxing": "TiSe, Se at 0.8 Å, Ti at 1.8 Å, Ti at 2.3 Å", "on_the_relaxed_bare_face": "each element's outermost atom lies at a depth of 0.0 Å for Se and 0.3 Å for Ti", "note": "The lattice lengths are the unstrained crystal's, and the bare levels the strained film's.", "bare_work_function_eV": 3.61}, "fit": "2 cells of Ti₅Se₄(110) on 3 of Ti₂O(01-11), with [001] along [10-1-1], in 48.2 Å² and 90 atoms; the film is strained by +2.9% and −1.6% in the plane and −0.2% along its normal", "values": {"work_of_separation_J_per_m2": 1.71, "shortest_distance_across_A": 2.21, "contact_potential_eV": 0.02}, "standard_errors": {}, "definitions": {"work_of_separation_J_per_m2": "The energy to part the interface into two relaxed slabs, with the film still strained.", "shortest_distance_across_A": "The shortest distance between an atom of the substrate and one of the film.", "contact_potential_eV": "The film's work function less the substrate's, on the bare faces that join."}, "search": ["the learned potential PET-MAD, with D3's dispersion, relaxed 32 placings, and has a work of separation of 1.96 J/m² for this one", "Ti₂O ends, before relaxing and in one cell of its face, in Ti₂O, Ti₂O at 2.4 Å", "Ti₅Se₄ ends, before relaxing and in one cell of its face, in TiSe, Se at 0.8 Å, Ti at 1.8 Å, Ti at 2.3 Å"], "other_endings": [], "bonding": "shortest distance across 2.21 Å (Ti–O, the film's atom first); contacts within 1.17 times their covalent radii and 0.7 Å of both atoms' shortest: Ti–O 2.1 per nm² at 2.21 Å, Se–Ti 14.5 per nm² at 2.65–3.07 Å, Ti–Ti 8.3 per nm² at 2.79–2.94 Å", "structure": {"cell_A": [[4.422, 5.449, 0.0], [-4.422, 5.449, 0.0], [0.0, 0.0, 38.4]], "symbols": "Ti O Ti Ti O Ti Ti O Ti Ti O Ti Ti O Ti Ti O Ti Ti O Ti Ti O Ti Ti O Ti Ti O Ti Ti O Ti Ti O Ti Ti O Ti Ti O Ti Ti O Ti Ti O Ti Ti O Ti Ti O Ti Se Ti Se Ti Ti Ti Se Ti Se Se Ti Se Ti Ti Ti Se Ti Se Se Ti Se Ti Ti Ti Se Ti Se Se Ti Se Ti Ti Ti Se Ti Se", "substrate_atoms": 54, "positions_from_the_learned_potential_A": [[0.0, 7.52, 6.92], [1.48, 6.11, 6.83], [-2.95, 4.59, 7.16], [1.47, 6.29, 9.06], [-2.95, 4.77, 9.23], [-0.0, 8.71, 9.35], [-2.95, 5.13, 11.32], [0.0, 9.04, 11.45], [1.47, 7.49, 11.59], [0.0, 9.39, 13.56], [1.47, 7.85, 13.7], [-0.0, 6.32, 13.83], [1.49, 8.17, 15.82], [-0.01, 6.67, 15.98], [-0.0, 10.55, 16.04], [-0.02, 6.98, 18.11], [-1.5, 5.43, 18.03], [-2.92, 3.94, 18.28], [1.48, 2.07, 6.92], [-1.47, 6.11, 6.83], [2.95, 4.59, 7.16], [-1.47, 6.29, 9.06], [2.95, 4.77, 9.23], [1.47, 3.26, 9.35], [2.95, 5.13, 11.32], [1.47, 3.59, 11.45], [-1.47, 7.49, 11.59], [1.47, 3.94, 13.56], [-1.47, 7.86, 13.71], [-2.95, 6.33, 13.82], [-1.47, 8.19, 15.85], [-2.95, 6.66, 15.96], [1.46, 5.13, 16.1], [-2.96, 6.94, 18.05], [-4.35, 5.38, 18.02], [2.96, 3.99, 18.45], [-1.47, 2.07, 6.92], [0.0, 0.66, 6.83], [-0.0, 4.59, 7.16], [0.0, 0.84, 9.06], [-0.0, 4.77, 9.23], [-1.48, 3.26, 9.35], [0.0, 5.13, 11.32], [-1.47, 3.59, 11.45], [-0.0, 2.04, 11.59], [-1.47, 3.94, 13.56], [-0.0, 2.4, 13.69], [2.94, 6.32, 13.84], [-0.01, 2.73, 15.81], [2.95, 6.65, 15.95], [-1.48, 5.13, 16.02], [2.95, 6.85, 18.04], [1.42, 5.43, 18.24], [-0.06, 3.96, 18.24], [0.1, 6.1, 31.57], [0.47, 3.59, 31.26], [3.03, 3.82, 30.82], [0.56, 7.94, 29.81], [1.24, 5.21, 29.3], [1.89, 2.5, 28.9], [-0.56, 6.59, 27.89], [2.0, 6.84, 27.16], [2.41, 4.31, 27.1], [1.2, 7.46, 24.81], [1.6, 4.92, 24.75], [1.97, 2.44, 24.07], [-0.47, 6.58, 23.0], [2.33, 6.56, 22.61], [3.03, 3.79, 22.15], [0.54, 7.93, 20.93], [0.98, 5.46, 20.43], [1.37, 2.88, 20.3], [-2.11, 3.37, 31.57], [2.68, 6.31, 31.26], [0.82, 1.1, 30.82], [-1.65, 5.22, 29.81], [-0.97, 2.49, 29.3], [4.11, 5.22, 28.9], [-2.77, 3.87, 27.89], [-0.21, 4.12, 27.16], [0.2, 1.59, 27.1], [-1.01, 4.73, 24.79], [-0.6, 2.19, 24.74], [4.16, 5.16, 24.03], [-2.74, 3.77, 23.0], [0.21, 3.8, 22.59], [0.89, 1.12, 22.17], [-1.59, 5.19, 21.15], [-1.27, 2.73, 20.49], [3.55, 5.69, 20.54]], "relaxed_positions_A": [[0.0, 7.52, 6.92], [1.48, 6.11, 6.83], [-2.95, 4.59, 7.16], [1.47, 6.29, 9.06], [-2.95, 4.77, 9.23], [-0.0, 8.71, 9.35], [-2.95, 5.13, 11.32], [0.0, 9.04, 11.45], [1.47, 7.49, 11.59], [0.0, 9.39, 13.56], [1.47, 7.84, 13.72], [0.01, 6.31, 13.85], [1.49, 8.17, 15.85], [0.01, 6.64, 15.99], [0.0, 10.52, 16.06], [-0.03, 6.96, 18.11], [-1.51, 5.42, 18.07], [-2.92, 3.89, 18.36], [1.48, 2.07, 6.92], [-1.47, 6.11, 6.83], [2.95, 4.59, 7.16], [-1.47, 6.29, 9.06], [2.95, 4.77, 9.23], [1.47, 3.26, 9.35], [2.95, 5.13, 11.32], [1.47, 3.59, 11.45], [-1.47, 7.49, 11.59], [1.47, 3.94, 13.56], [-1.47, 7.84, 13.72], [-2.95, 6.32, 13.84], [-1.46, 8.18, 15.84], [-2.95, 6.64, 15.96], [1.47, 5.1, 16.12], [-2.93, 6.93, 18.01], [-4.32, 5.36, 18.03], [3.0, 3.95, 18.48], [-1.47, 2.07, 6.92], [0.0, 0.66, 6.83], [-0.0, 4.59, 7.16], [0.0, 0.84, 9.06], [-0.0, 4.77, 9.23], [-1.48, 3.26, 9.35], [0.0, 5.13, 11.32], [-1.47, 3.59, 11.45], [0.0, 2.04, 11.59], [-1.47, 3.94, 13.56], [0.0, 2.39, 13.71], [2.95, 6.3, 13.84], [-0.02, 2.72, 15.81], [2.95, 6.62, 15.96], [-1.48, 5.11, 16.04], [2.96, 6.79, 18.06], [1.41, 5.39, 18.25], [-0.08, 3.94, 18.27], [0.1, 6.11, 31.6], [0.47, 3.6, 31.29], [3.03, 3.84, 30.84], [0.56, 7.95, 29.83], [1.24, 5.23, 29.33], [1.9, 2.51, 28.92], [-0.56, 6.61, 27.91], [2.01, 6.86, 27.18], [2.41, 4.33, 27.12], [1.19, 7.49, 24.83], [1.59, 4.94, 24.76], [1.97, 2.46, 24.08], [-0.47, 6.59, 23.0], [2.31, 6.57, 22.6], [3.03, 3.79, 22.14], [0.53, 7.94, 20.91], [0.99, 5.46, 20.43], [1.39, 2.87, 20.28], [-2.11, 3.39, 31.6], [2.68, 6.33, 31.29], [0.82, 1.11, 30.84], [-1.65, 5.23, 29.83], [-0.97, 2.5, 29.33], [4.11, 5.24, 28.92], [-2.77, 3.88, 27.91], [-0.21, 4.13, 27.18], [0.2, 1.6, 27.12], [-1.02, 4.76, 24.8], [-0.61, 2.22, 24.75], [4.15, 5.19, 24.02], [-2.74, 3.79, 22.99], [0.2, 3.83, 22.6], [0.91, 1.14, 22.16], [-1.57, 5.2, 21.14], [-1.25, 2.73, 20.49], [3.56, 5.71, 20.53]], "largest_force_eV_per_A": 0.028}, "run_times": ["structure search with the learned potential PET-MAD and D3 (90 atoms): 112 s on 16 vCPUs (Intel Xeon).", "r²SCAN+rVV10 relaxation of a slab in our DFT code, 3 runs (36 to 90 atoms): 45 to 98 s each on 16 vCPUs (AMD EPYC, Intel Xeon).", "r²SCAN+rVV10 single point of a slab in our DFT code, 3 runs (36 to 90 atoms): 54 to 224 s each on 16 vCPUs (AMD EPYC)."]}